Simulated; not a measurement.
{"formula": "K2ZnSi2O6", "space_group": "C222_1", "property": "piezoelectric response", "method": {"name": "r²SCAN, from the Berry phases and stresses of strained cells, the Born charges and the vibrations at Γ, at 0 K", "program": "dft", "known_error": "In our tests of r²SCAN on three crystals like wurtzite, d₃₃ was 2 to 20% from the measured one, and a soft crystal's coefficients, or those whose electrons' and atoms' parts largely cancel, can be much further off."}, "notes": ["The coefficients are the independent ones of one domain, in Voigt's notation, with x along a and y in the plane of a and b. e is for a held strain, and d for a free crystal. Both change sign in the inverted crystal.", "The remaining notes are on the crystal's structure and ground state.", "The gap in r²SCAN is typically 20 to 30% too narrow, by our tests."], "structure": {"cell": {"a": 6.297, "b": 9.543, "c": 10.438}, "sites": [["K", "8c", 0.1089, 0.1736, 0.4248], ["Zn", "4b", 0, 0.8057, 0.25], ["Si", "8c", 0.1528, 0.4835, 0.637], ["O", "4a", 0.4844, 0, 0], ["O", "4b", 0, 0.451, 0.25], ["O", "8c", 0.1385, 0.0794, 0.8765], ["O", "8c", 0.2006, 0.3208, 0.6644]], "relaxed_in": "r²SCAN", "starting_structure": "a measured one from the Crystallography Open Database"}, "values": {"largest_longitudinal_e_C_per_m2": 0.22, "largest_longitudinal_d_pC_per_N": 3.3, "largest_shear_d_pC_per_N": 6.5, "size_of_hydrostatic_d_pC_per_N": 0.0, "largest_longitudinal_g_mV_m_per_N": 49.1, "largest_thickness_coupling_k2_percent": 0.7, "largest_shear_thickness_coupling_k2_percent": 1.8, "largest_clamped_film_e31f_C_per_m2": 0.24, "largest_harvesting_figure_GPa": 0.89, "e_C_per_m2": {"e14": -0.2, "e25": -0.18, "e36": -0.18}, "d_pC_per_N": {"d14": -6.3, "d25": -4.3, "d36": -6.5}, "elastic_constants_GPa": {"C11": 58.5, "C12": 35.9, "C13": 39.2, "C22": 111, "C23": 39.4, "C33": 151, "C44": 31.4, "C55": 42.4, "C66": 27.8}}, "ground_state": {"method": "r²SCAN", "program": "dft", "energy_above_hull_meV_per_atom": 0, "magnetic_order": "none"}, "notes_on_the_results": {"notes": ["The longitudinal e is largest in size along (x, y, z) = (0.58, 0.58, 0.58), at −0.22 C/m². Of that, +0.14 comes from the electrons with the atoms held, and −0.36 from the atoms' shifts.", "A plate's most nearly longitudinal thickness vibration has a coupling k² of up to 0.7%, with the plate's normal along (x, y, z) = (0.66, 0.58, 0.47). Along it, the static permittivity with the cell held is 7.2, and the stiffness against stretching is 98 GPa. A shear thickness vibration's k² is up to 1.8%, with the normal along (x, y, z) = (0.75, 0.00, 0.67). Its motion is along (x, y, z) = (0.00, 1.00, 0.00), with an e of 0.19 C/m² in size and a stiffness at zero field of 29.4 GPa. The static permittivity along that normal is 7.5.", "In a film that its substrate holds in the plane, the transverse coefficient e₃₁,f, which is the charge on its faces for a stretch in the plane, is up to 0.24 C/m² in size, with the film's normal along (x, y, z) = (0.76, 0.49, 0.44). With that normal, e₃₁,f is +0.24 C/m² for a stretch along (x, y, z) = (0.00, −0.67, 0.74), against +0.11 for one across that. Of the +0.24, −0.16 comes from the electrons with the atoms held, and +0.40 from the atoms' shifts. The harvesting figure e₃₁,f²/ε is up to 0.89 GPa, with the normal along (x, y, z) = (0.78, 0.48, 0.41), where the film's relative permittivity is 7.0.", "In size, the largest longitudinal d is 3.3 pC/N, along (x, y, z) = (0.58, 0.58, 0.58). The largest voltage coefficient g of a plate with electrodes on its faces, which is d over the free crystal's permittivity, both along its normal, is 49.1 mV m/N, along (x, y, z) = (0.59, 0.59, 0.54). The largest shear coefficient of any cut is 6.5 pC/N in size, with the field along c, and the shear in the plane normal to the field. The crystal isn't polar, so an equal pressure on all sides gives no polarisation."]}, "run_times": {"this_property": ["r²SCAN DFPT Γ-point phonons, permittivity and Born charges with their ground state (22 atoms, 32 k-points, further k-points of its own for the field's response): 43 s on 16 vCPUs (AMD EPYC).", "r²SCAN single point with Berry-phase polarisation, 7 runs (22 atoms, 75 k-points): 19 to 30 s each on 4 vCPUs (AMD EPYC), summing to 3.1 min.", "Together these used 24 vCPU-minutes."]}}